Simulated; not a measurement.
{"material": "Pm-3m NbO(100) on Imma BaAg₂(011)", "family": "joints between two conductors", "design": {"substrate": "BaAg2", "film": "NbO", "fit": 1}, "method": "One abrupt interface between two stoichiometric slabs in vacuum, at 0 K, with the film strained to the substrate. Indices are on the axes of each space group's standard setting. Each crystal was relaxed beforehand in r²SCAN+rVV10 in VASP. The learned potential PET-MAD ranked its faces and endings, and with D3 chose the arrangement, and but for magnetic metals and some other magnets set the film's thinning and inner displacements and each slab's far face, which DFT holds as they are. r²SCAN+rVV10 in our DFT code (PAW, 480 eV, dipole correction) relaxed up to 6 Å on each side of the interface, and the same atoms of each slab alone, for up to three pairs of endings. The values are those of the pair with the highest work of separation less the cost of its two cuts, which is the potential's less what the bare slabs gain in DFT.", "check_against_measurements": {"summary": "The works were compared with published values for 30 pairs. The 6 pairs of solid elements, whose values rest on estimated surface energies, were 0.27 J/m² off (root mean square), but the 24 of a metal on a carbide, nitride or boride, mostly measured as liquid drops and then raised by 28% (the median by which the solid metals' calculated surface energies exceed their liquids' measured surface tensions), were 1.3 J/m² too high on average, and their differences hardly beat predicting none (1.15 against 1.26 J/m²). The work functions of 41 faces, nearly all of elements, were 0.31 eV off, and 0.11 eV too low on average. Works between other compounds, and the distance, are unchecked. About a fifth of the library was added after this comparison: most of its magnets, ordered alloys and semimetals, every crystal of over 24 atoms, and those with Pr, Nd or a noble gas.", "properties": {"work of separation": {"bar": "missed, with an error in a change of 1.18 J/m², against a bar of 0.45 and 1.44 for predicting no change", "least_change_taken_as_resolved": "1.45 J/m²"}, "contact potential": {"bar": "missed, with an error in a change of 0.41 eV, against a bar of 0.30 and 0.82 for predicting no change", "least_change_taken_as_resolved": "0.45 eV"}}}, "warnings": ["Nothing tests how far the two crystals would react in time, or whether this interface could be grown. Other faces, endings or oxygen contents can give very different values."], "caution": "Some of these results are doubtful; see the notes after them.", "substrate": {"formula": "BaAg2", "space_group": "Imma", "lattice_lengths_A": [4.95, 7.989, 8.359], "face": "(011)", "cells_in_the_ending": 1, "outer_planes_before_relaxing": "BaAg, Ag at 1.1 Å, Ag at 2.3 Å", "on_the_relaxed_bare_face": "each element's outermost atom lies at a depth of 0.0 Å for Ba and 0.4 Å for Ag", "bare_work_function_eV": 2.31}, "film": {"formula": "NbO", "space_group": "Pm-3m", "lattice_lengths_A": [4.208, 4.208, 4.208], "face": "(100)", "cells_in_the_ending": 1, "outer_planes_before_relaxing": "Nb₂O, NbO₂ at 2.1 Å", "on_the_relaxed_bare_face": "each element's outermost atom lies at a depth of 0.0 Å for O and 0.3 Å for Nb", "note": "The lattice lengths are the unstrained crystal's, and the bare levels the strained film's.", "bare_work_function_eV": 3.47}, "fit": "8 cells of NbO(100) on 5 of BaAg₂(011), with [01-1] along [01-1], in 143.1 Å² and 204 atoms; the film is strained by +4.0% and −2.9% in the plane and −0.2% along its normal", "values": {"work_of_separation_J_per_m2": 1.44, "shortest_distance_across_A": 2.7, "contact_potential_eV": 1.16}, "standard_errors": {}, "definitions": {"work_of_separation_J_per_m2": "The energy to part the interface into two relaxed slabs, with the film still strained.", "shortest_distance_across_A": "The shortest distance between an atom of the substrate and one of the film.", "contact_potential_eV": "The film's work function less the substrate's, on the bare faces that join."}, "search": ["the learned potential PET-MAD, with D3's dispersion, relaxed 32 placings of 2 pairs of endings, and has a work of separation of 1.45 J/m² for this one", "BaAg₂ ends, before relaxing and in one cell of its face, in BaAg, Ag at 1.1 Å, Ag at 2.3 Å", "NbO ends, before relaxing and in one cell of its face, in Nb₂O, NbO₂ at 2.1 Å"], "other_endings": ["in the same DFT with NbO ending in NbO₂, Nb₂O at 2.1 Å, which ranks 0.49 J/m² behind: contact potential +0.77 eV and work of separation 1.03 J/m², with a bare work function of 3.08 eV for NbO and O–Ba nearest across (its joined cell's furthest atom, of Ba, moved 0.93 Å; less sure, for an unsettled relaxation)"], "bonding": "shortest distance across 2.70 Å (O–Ag, the film's atom first); contacts within 1.17 times their covalent radii and 0.7 Å of both atoms' shortest: Nb–Ag 16.8 per nm² at 2.79–3.58 Å, O–Ba 2.1 per nm² at 2.88–3.12 Å, Nb–Ba 3.5 per nm² at 3.46–3.61 Å", "structure": {"cell_A": [[0.0, 11.563, 0.0], [-12.374, -5.781, 0.0], [0.0, 0.0, 35.84]], "symbols": "Ba Ag Ag Ag Ag Ba Ba Ag Ag Ag Ag Ba Ba Ag Ag Ag Ag Ba Ba Ag Ag Ag Ag Ba Ba Ag Ag Ag Ag Ba Ba Ag Ag Ag Ag Ba Ba Ag Ag Ag Ag Ba Ba Ag Ag Ag Ag Ba Ba Ag Ag Ag Ag Ba Ba Ag Ag Ag Ag Ba Nb O O Nb Nb O Nb O O Nb Nb O Nb O O Nb Nb O Nb O O Nb Nb O Nb O O Nb Nb O Nb O O Nb Nb O Nb O O Nb Nb O Nb O O Nb Nb O Nb O O Nb Nb O Nb O O Nb Nb O Nb O O Nb Nb O Nb O O Nb Nb O Nb O O Nb Nb O Nb O O Nb Nb O Nb O O Nb Nb O Nb O O Nb Nb O Nb O O Nb Nb O Nb O O Nb Nb O Nb O O Nb Nb O Nb O O Nb Nb O Nb O O Nb Nb O Nb O O Nb Nb O Nb O O Nb Nb O Nb O O Nb Nb O", "substrate_atoms": 60, "positions_from_the_learned_potential_A": [[-9.9, 2.18, 6.61], [-9.9, 5.67, 7.04], [-7.42, 4.56, 7.66], [-7.42, 2.04, 8.97], [-9.9, 0.98, 9.95], [-9.9, 4.42, 10.06], [-7.43, 1.8, 12.7], [-7.47, 5.17, 12.31], [-9.89, 4.09, 13.62], [-9.88, 2.62, 16.19], [-7.36, 1.48, 16.22], [-7.36, 5.14, 15.64], [-4.95, 2.18, 6.61], [-4.95, 5.67, 7.04], [-2.47, 4.56, 7.66], [-2.47, 2.04, 8.97], [-4.95, 0.98, 9.95], [-4.95, 4.42, 10.06], [-2.44, 1.79, 12.6], [-2.49, 5.18, 12.27], [-4.98, 4.15, 13.38], [-5.03, 2.7, 15.76], [-2.53, 1.85, 16.16], [-2.68, 5.12, 15.56], [-7.42, 7.97, 6.61], [-7.42, -0.11, 7.04], [-4.95, -1.22, 7.66], [-4.95, 7.82, 8.97], [-7.42, 6.76, 9.95], [-7.43, -1.36, 10.06], [-4.98, 7.58, 12.58], [-4.93, -0.6, 12.27], [-7.37, -1.56, 13.45], [-7.39, -2.88, 15.92], [-4.92, 7.59, 16.09], [-4.7, -0.66, 15.56], [-12.37, -3.6, 6.61], [-12.37, -0.11, 7.04], [-9.89, -1.22, 7.66], [-9.9, -3.75, 8.97], [-12.37, -4.8, 9.95], [-0.0, 4.42, 10.06], [-9.89, -3.99, 12.85], [-9.9, -0.63, 12.27], [-0.05, 4.18, 13.46], [-0.02, 2.89, 15.97], [-9.87, -3.85, 16.6], [-9.91, -0.63, 15.57], [-2.47, 7.97, 6.61], [-2.47, -0.11, 7.04], [-12.37, 4.56, 7.66], [-12.37, 2.04, 8.97], [-2.47, 6.76, 9.95], [-2.48, 10.2, 10.06], [-12.37, 1.79, 12.75], [-12.32, 5.17, 12.31], [-2.43, 9.91, 13.39], [-2.41, 8.46, 15.79], [-0.05, 7.3, 16.28], [-0.06, 10.93, 15.65], [-9.81, 2.11, 29.11], [-8.27, 0.66, 29.23], [-8.27, 3.55, 29.23], [-8.28, 3.55, 27.22], [-8.26, 0.65, 27.21], [-6.72, 2.1, 27.06], [-9.82, 2.1, 24.96], [-8.27, 0.66, 25.03], [-8.28, 3.55, 25.03], [-8.19, 3.62, 22.92], [-8.19, 0.59, 22.94], [-6.72, 2.1, 22.92], [-9.82, 2.12, 20.68], [-8.29, 0.65, 20.83], [-8.28, 3.58, 20.81], [-8.39, 3.42, 18.71], [-8.35, 0.72, 18.75], [-6.74, 2.15, 18.88], [-0.53, 10.78, 29.11], [-11.36, 3.55, 29.23], [-11.37, -5.12, 29.23], [-11.37, -5.13, 27.22], [-11.36, 3.54, 27.21], [-9.82, 4.99, 27.06], [-0.54, 10.77, 24.96], [-11.37, 3.55, 25.03], [-11.37, -5.12, 25.03], [-11.45, -5.19, 22.93], [-11.45, 3.61, 22.93], [-9.82, 4.99, 22.9], [-0.57, 10.77, 20.87], [-11.36, 3.58, 20.82], [-11.37, -5.14, 20.84], [-11.27, -5.02, 18.76], [-11.24, 3.43, 18.71], [-9.82, 4.99, 18.58], [-9.81, -3.67, 29.11], [-8.27, 6.44, 29.23], [-8.27, -2.23, 29.23], [-8.28, -2.23, 27.22], [-8.26, 6.43, 27.21], [-6.72, 7.88, 27.06], [-9.82, -3.68, 24.96], [-8.27, 6.44, 25.03], [-8.28, -2.23, 25.03], [-8.2, -2.17, 22.93], [-8.19, 6.37, 22.93], [-6.72, 7.88, 22.92], [-9.82, -3.67, 20.66], [-8.27, 6.42, 20.84], [-8.31, -2.21, 20.8], [-8.33, -2.33, 18.68], [-8.36, 6.53, 18.76], [-6.73, 7.84, 18.89], [-0.53, 5.0, 29.11], [-11.36, -2.23, 29.23], [-11.37, 0.66, 29.23], [-11.37, 0.66, 27.22], [-11.36, -2.24, 27.21], [-9.82, -0.79, 27.06], [-0.54, 4.99, 24.96], [-11.37, -2.24, 25.03], [-11.37, 0.66, 25.03], [-11.44, 0.59, 22.94], [-11.43, -2.17, 22.94], [-9.82, -0.79, 22.9], [-0.53, 4.99, 20.88], [-11.34, -2.21, 20.81], [-11.36, 0.66, 20.84], [-11.31, 0.72, 18.76], [-11.35, -2.31, 18.7], [-9.83, -0.78, 18.37], [-3.63, 7.89, 29.11], [-2.08, 6.44, 29.23], [-2.09, 9.33, 29.23], [-2.09, 9.33, 27.22], [-2.08, 6.43, 27.21], [-0.54, 7.88, 27.06], [-3.63, 7.88, 24.96], [-2.09, 6.44, 25.03], [-2.09, 9.33, 25.03], [-2.02, 9.39, 22.91], [-2.01, 6.37, 22.93], [-0.54, 7.88, 22.92], [-3.63, 7.89, 20.64], [-2.09, 6.43, 20.81], [-2.12, 9.37, 20.77], [-2.26, 9.2, 18.63], [-2.04, 6.52, 18.74], [-0.53, 7.94, 18.9], [-3.63, 2.11, 29.11], [-2.08, 0.66, 29.23], [-2.09, 3.55, 29.23], [-2.09, 3.55, 27.22], [-2.08, 0.65, 27.21], [-0.54, 2.1, 27.06], [-3.63, 2.1, 24.96], [-2.09, 0.66, 25.03], [-2.09, 3.55, 25.03], [-2.01, 3.61, 22.93], [-2.01, 0.59, 22.92], [-0.54, 2.1, 22.92], [-3.64, 2.11, 20.65], [-2.11, 0.63, 20.8], [-2.11, 3.58, 20.81], [-2.04, 3.48, 18.72], [-2.26, 0.77, 18.7], [-0.54, 2.05, 18.92], [-6.72, 5.0, 29.11], [-5.17, 3.55, 29.23], [-5.18, 6.44, 29.23], [-5.18, 6.44, 27.22], [-5.17, 3.54, 27.21], [-3.63, 4.99, 27.06], [-6.72, 4.99, 24.96], [-5.18, 3.55, 25.03], [-5.18, 6.44, 25.03], [-5.25, 6.37, 22.92], [-5.25, 3.61, 22.92], [-3.63, 4.99, 22.89], [-6.7, 4.98, 20.87], [-5.15, 3.58, 20.77], [-5.16, 6.42, 20.79], [-5.0, 6.55, 18.69], [-4.99, 3.41, 18.62], [-3.52, 5.01, 18.36], [-6.72, -0.78, 29.11], [-5.17, -2.23, 29.23], [-5.18, 0.66, 29.23], [-5.18, 0.66, 27.22], [-5.17, -2.24, 27.21], [-3.63, -0.79, 27.06], [-6.72, -0.79, 24.96], [-5.18, -2.24, 25.03], [-5.18, 0.66, 25.03], [-5.26, 0.59, 22.93], [-5.25, -2.17, 22.93], [-3.64, -0.79, 22.89], [-6.74, -0.8, 20.88], [-5.17, -2.21, 20.8], [-5.18, 0.65, 20.8], [-5.21, 0.75, 18.74], [-5.2, -2.32, 18.72], [-3.75, -0.78, 18.38]], "relaxed_positions_A": [[-9.9, 2.18, 6.61], [-9.9, 5.67, 7.04], [-7.42, 4.56, 7.66], [-7.42, 2.04, 8.97], [-9.9, 0.98, 9.95], [-9.9, 4.42, 10.06], [-7.41, 1.83, 12.72], [-7.47, 5.19, 12.28], [-9.9, 4.08, 13.6], [-9.9, 2.68, 16.35], [-7.38, 1.61, 16.21], [-7.39, 5.24, 15.55], [-4.95, 2.18, 6.61], [-4.95, 5.67, 7.04], [-2.47, 4.56, 7.66], [-2.47, 2.04, 8.97], [-4.95, 0.98, 9.95], [-4.95, 4.42, 10.06], [-2.45, 1.84, 12.65], [-2.48, 5.22, 12.29], [-4.97, 4.22, 13.38], [-5.04, 2.81, 15.78], [-2.61, 1.87, 16.3], [-2.64, 5.19, 15.6], [-7.42, 7.97, 6.61], [-7.42, -0.11, 7.04], [-4.95, -1.22, 7.66], [-4.95, 7.82, 8.97], [-7.42, 6.76, 9.95], [-7.43, -1.36, 10.06], [-4.96, 7.62, 12.62], [-4.93, -0.56, 12.29], [-7.39, -1.54, 13.44], [-7.39, -2.85, 15.92], [-4.87, 7.63, 16.21], [-4.79, -0.6, 15.59], [-12.37, -3.6, 6.61], [-12.37, -0.11, 7.04], [-9.89, -1.22, 7.66], [-9.9, -3.75, 8.97], [-12.37, -4.8, 9.95], [-0.0, 4.42, 10.06], [-9.89, -3.96, 12.86], [-9.9, -0.59, 12.29], [-0.03, 4.23, 13.45], [-0.04, 2.91, 15.95], [-9.88, -3.83, 16.71], [-9.89, -0.6, 15.61], [-2.47, 7.97, 6.61], [-2.47, -0.11, 7.04], [-12.37, 4.56, 7.66], [-12.37, 2.04, 8.97], [-2.47, 6.76, 9.95], [-2.48, 10.2, 10.06], [-12.38, 1.83, 12.76], [-12.33, 5.19, 12.28], [-2.46, 9.97, 13.39], [-2.4, 8.57, 15.82], [-0.05, 7.37, 16.26], [-0.06, 11.0, 15.56], [-9.82, 2.1, 29.1], [-8.28, 0.65, 29.22], [-8.28, 3.54, 29.22], [-8.28, 3.54, 27.21], [-8.27, 0.64, 27.21], [-6.73, 2.1, 27.05], [-9.83, 2.09, 24.95], [-8.28, 0.65, 25.02], [-8.28, 3.54, 25.02], [-8.28, 3.54, 22.93], [-8.28, 0.65, 22.94], [-6.73, 2.09, 22.86], [-9.82, 2.1, 20.76], [-8.29, 0.64, 20.82], [-8.28, 3.55, 20.82], [-8.32, 3.51, 18.74], [-8.25, 0.64, 18.76], [-6.74, 2.15, 18.85], [-0.54, 10.77, 29.1], [-11.37, 3.54, 29.22], [-11.38, -5.13, 29.22], [-11.38, -5.13, 27.21], [-11.37, 3.54, 27.21], [-9.83, 4.99, 27.05], [-0.55, 10.76, 24.95], [-11.38, 3.54, 25.02], [-11.38, -5.13, 25.02], [-11.38, -5.13, 22.94], [-11.38, 3.54, 22.94], [-9.83, 4.98, 22.86], [-0.56, 10.75, 20.75], [-11.37, 3.55, 20.83], [-11.38, -5.15, 20.84], [-11.35, -5.13, 18.79], [-11.33, 3.53, 18.75], [-9.83, 4.99, 18.77], [-9.82, -3.68, 29.1], [-8.28, 6.43, 29.22], [-8.28, -2.24, 29.22], [-8.28, -2.24, 27.21], [-8.27, 6.43, 27.21], [-6.73, 7.88, 27.05], [-9.83, -3.69, 24.95], [-8.28, 6.43, 25.02], [-8.28, -2.24, 25.02], [-8.29, -2.24, 22.93], [-8.28, 6.43, 22.94], [-6.74, 7.87, 22.86], [-9.84, -3.67, 20.75], [-8.28, 6.42, 20.84], [-8.3, -2.23, 20.8], [-8.28, -2.25, 18.71], [-8.32, 6.44, 18.8], [-6.76, 7.82, 18.82], [-0.54, 4.99, 29.1], [-11.37, -2.24, 29.22], [-11.38, 0.65, 29.22], [-11.38, 0.65, 27.21], [-11.37, -2.25, 27.21], [-9.83, -0.8, 27.05], [-0.55, 4.98, 24.95], [-11.38, -2.24, 25.02], [-11.38, 0.65, 25.02], [-11.38, 0.65, 22.94], [-11.38, -2.24, 22.93], [-9.83, -0.8, 22.87], [-0.54, 4.98, 20.73], [-11.37, -2.23, 20.8], [-11.36, 0.64, 20.83], [-11.37, 0.67, 18.77], [-11.42, -2.23, 18.7], [-9.83, -0.77, 18.48], [-3.64, 7.88, 29.1], [-2.09, 6.43, 29.22], [-2.09, 9.32, 29.22], [-2.1, 9.32, 27.21], [-2.09, 6.43, 27.21], [-0.55, 7.88, 27.05], [-3.64, 7.87, 24.95], [-2.1, 6.43, 25.02], [-2.1, 9.32, 25.02], [-2.1, 9.32, 22.92], [-2.09, 6.43, 22.93], [-0.55, 7.88, 22.86], [-3.65, 7.87, 20.71], [-2.09, 6.43, 20.81], [-2.13, 9.33, 20.79], [-2.14, 9.3, 18.66], [-2.01, 6.45, 18.76], [-0.53, 7.93, 18.86], [-3.64, 2.1, 29.1], [-2.09, 0.65, 29.22], [-2.09, 3.54, 29.22], [-2.1, 3.54, 27.21], [-2.09, 0.64, 27.21], [-0.55, 2.1, 27.05], [-3.64, 2.09, 24.95], [-2.1, 0.65, 25.02], [-2.1, 3.54, 25.02], [-2.1, 3.54, 22.93], [-2.1, 0.65, 22.93], [-0.55, 2.09, 22.86], [-3.64, 2.1, 20.71], [-2.12, 0.62, 20.82], [-2.09, 3.54, 20.8], [-2.04, 3.5, 18.74], [-2.13, 0.61, 18.74], [-0.54, 2.03, 18.82], [-6.73, 4.99, 29.1], [-5.18, 3.54, 29.22], [-5.19, 6.43, 29.22], [-5.19, 6.43, 27.21], [-5.18, 3.54, 27.21], [-3.64, 4.99, 27.05], [-6.73, 4.98, 24.95], [-5.19, 3.54, 25.02], [-5.19, 6.43, 25.02], [-5.19, 6.43, 22.92], [-5.19, 3.54, 22.92], [-3.64, 4.98, 22.86], [-6.72, 4.97, 20.74], [-5.15, 3.56, 20.78], [-5.17, 6.41, 20.81], [-5.16, 6.41, 18.73], [-5.15, 3.54, 18.66], [-3.55, 5.0, 18.51], [-6.73, -0.79, 29.1], [-5.18, -2.24, 29.22], [-5.19, 0.65, 29.22], [-5.19, 0.65, 27.21], [-5.18, -2.25, 27.21], [-3.64, -0.8, 27.05], [-6.73, -0.8, 24.95], [-5.19, -2.24, 25.02], [-5.19, 0.65, 25.02], [-5.19, 0.65, 22.93], [-5.19, -2.24, 22.93], [-3.65, -0.8, 22.86], [-6.74, -0.81, 20.74], [-5.2, -2.24, 20.8], [-5.19, 0.65, 20.81], [-5.24, 0.69, 18.77], [-5.26, -2.27, 18.75], [-3.74, -0.8, 18.53]], "largest_force_eV_per_A": 0.072}, "notes_on_the_results": {"warnings": ["The joined cell has rearranged, moving an atom of Ag in BaAg₂ by 1.9 Å, and another search could end elsewhere."]}, "run_times": ["structure search with the learned potential PET-MAD and D3 (204 atoms): 603 s on 16 vCPUs (AMD EPYC).", "r²SCAN+rVV10 relaxation of a slab in our DFT code, 3 runs (144 to 204 atoms): 269 to 1,055 s each on 16 vCPUs (AMD EPYC, Intel Xeon).", "r²SCAN+rVV10 single point of a slab in our DFT code, 2 runs (204 atoms): 278 to 359 s each on 60 vCPUs (AMD EPYC, Intel Xeon).", "r²SCAN+rVV10 relaxation of a slab in our DFT code, 2 runs (60 to 204 atoms): 93 to 3,660 s each on 16 vCPUs (AMD EPYC).", "r²SCAN+rVV10 single point of a slab in our DFT code (60 atoms): 425 s on 16 vCPUs (AMD EPYC).", "r²SCAN+rVV10 single point of a slab in our DFT code, 2 runs (144 atoms): 362 to 518 s each on 16 vCPUs (AMD EPYC, Intel Xeon).", "r²SCAN+rVV10 relaxation of a slab in our DFT code, 2 runs (204 atoms): 3,748 to 4,495 s each on 16 vCPUs (AMD EPYC, Intel Xeon)."]}